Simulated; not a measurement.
{"material": "amorphous Sn₆₆Ga₁₈In₁₆ oxide", "family": "amorphous oxide semiconductors", "design": {"base": "Sn", "second": "Ga", "second_percent": 18, "third": "In", "third_percent": 16, "fourth": null, "fourth_percent": 0}, "nominal_atomic_percent": {"Ga": 6.36, "In": 5.65, "O": 64.66, "Sn": 23.32}, "method": "One cell of this glass, which learned potentials quenched from the melt and DFT then relaxed. One cell's values scatter about the glass's. Springs kept the hot anions from pairing. So fast a quench leaves more disorder than a real glass has, and the composition may really crystallise or unmix. VASP then calculated the cells in r²SCAN+rVV10 at one k-point, without spin. A cell counts as relaxed if no force is over 0.15 eV/Å. A learned potential proposes how the ions follow a strain or a field, and directions in which it slides are pinned. That can leave one cell's modulus a fifth too high. The moduli are Voigt's averages, an upper bound. Neighbours are counted within 1.32 times the cation's usual distance to its three nearest anions, and their means are over the cations. The mean bond length averages each kind of bond's median. The formation energy is from the elements' crystals and molecules, whose runs had their own cutoff and k-meshes, with no correction. The electrons' responses are plain r²SCAN's. The spectrum is of independent electrons on a finer mesh, with the empty bands raised by HSE06's shift. Tauc's line is fitted where α is 30,000 to 200,000 per cm, and no gap is given where it ends well below the cells' lowest transitions. The index is at 633 nm, from ε∞ in a finite field, with that spectrum's dispersion.", "check_against_measurements": {"summary": "Against measurements on dense films and bulk glasses of oxides and oxynitrides, this method's mean error, and its root-mean-square error in a change, were: density 1% low and 5% (45 cases); Young's modulus 18% low and 21% (29 cases); index 1% high and 3% (34 cases); dielectric constant κ 3% low and 37% (76 cases); Tauc gap 13% low and 23% (31 cases, and 1 with no value). Over amorphous materials of all sorts, they were 1% high and 2% for 50 bond lengths, and 1% high and 13% for 53 coordination numbers. No formation energy or thermal conductivity was compared.", "properties": {"density": {"bar": "met", "least_change_taken_as_resolved": "12%"}, "Young's modulus": {"bar": "missed, with an error in a change of 21% (23% among films), against a bar of 11% and 64% for predicting no change", "least_change_taken_as_resolved": "26%"}, "refractive index": {"bar": "missed, with an error in a change of 4.1% among films, against a bar of 3.5% and 19% for predicting no change", "least_change_taken_as_resolved": "7%"}, "dielectric constant κ": {"bar": "missed, with an error in a change of 37% (45% among films), against a bar of 15% and 90% for predicting no change", "least_change_taken_as_resolved": "57%"}, "mean bond length": {"bar": "missed, with an error in a change of 2.7% among films, against a bar of 2% and 22% for predicting no change", "least_change_taken_as_resolved": "4%"}, "mean coordination number": {"bar": "missed, with an error in a change of 13% (15% among films), against a bar of 10% and 69% for predicting no change", "least_change_taken_as_resolved": "17%"}}}, "atoms_in_the_cell": {"Ga": 6, "In": 6, "O": 64, "Sn": 23}, "density_g_per_cm3": 6.348, "youngs_modulus_gpa": 130.499, "mean_coordination": 5.543, "mean_bond_length_angstrom": 2.053, "formation_energy_ev_per_atom": -1.793, "bulk_modulus_gpa": 115.799, "shear_modulus_gpa": 49.726, "failures": [], "structure_from_the_learned_potential": {"cubic_cell_side_angstrom": 10.85, "positions_angstrom": {"Ga": [[4.867, 2.904, 1.984], [7.852, 2.588, 1.005], [0.784, 10.645, 4.626], [6.833, 2.006, 4.781], [10.686, 3.247, 4.602], [0.198, 6.389, 5.981]], "In": [[2.141, 4.256, 7.458], [3.105, 2.022, 9.992], [3.643, 5.313, 10.717], [3.546, 2.242, 4.581], [9.125, 0.318, 3.198], [0.603, 6.267, 10.368]], "O": [[6.185, 1.803, 1.085], [8.189, 6.876, 1.214], [10.484, 4.569, 5.944], [8.348, 2.553, 10.065], [1.908, 9.45, 7.579], [9.556, 1.822, 4.774], [6.632, 3.357, 7.79], [3.764, 4.32, 8.806], [7.096, 0.652, 3.511], [1.696, 2.414, 1.024], [1.951, 5.433, 1.027], [0.695, 0.774, 6.203], [7.958, 9.725, 10.77], [8.543, 6.104, 3.796], [3.427, 7.378, 3.807], [3.341, 4.071, 5.784], [7.082, 8.293, 4.897], [9.464, 10.567, 8.276], [4.346, 8.648, 6.246], [7.149, 5.914, 7.254], [1.685, 5.551, 3.727], [3.024, 0.281, 5.324], [10.817, 1.585, 10.111], [10.824, 7.321, 4.392], [7.546, 1.058, 6.319], [4.681, 6.599, 7.658], [2.092, 8.764, 1.548], [10.51, 3.998, 2.887], [4.43, 7.184, 0.45], [1.857, 6.422, 6.823], [6.811, 0.434, 9.096], [9.017, 1.184, 1.3], [4.121, 1.301, 2.722], [9.608, 2.619, 7.638], [4.179, 0.96, 8.323], [5.896, 3.19, 3.568], [5.521, 5.832, 5.087], [9.873, 7.596, 9.825], [7.873, 4.136, 1.987], [8.989, 9.084, 2.726], [7.135, 8.624, 7.7], [10.513, 10.037, 0.227], [10.129, 4.736, 0.275], [9.766, 10.04, 5.096], [5.08, 9.431, 3.174], [1.942, 2.203, 8.189], [2.543, 0.052, 10.734], [5.64, 5.727, 2.362], [9.092, 5.112, 8.588], [5.901, 5.009, 10.332], [5.234, 1.801, 5.761], [1.737, 9.145, 4.256], [1.521, 2.701, 4.083], [9.511, 7.27, 6.616], [3.598, 3.972, 2.996], [0.904, 4.577, 9.076], [4.063, 3.321, 0.394], [5.256, 9.861, 0.483], [4.326, 9.015, 9.086], [7.72, 3.737, 5.177], [0.402, 0.345, 2.888], [6.906, 7.439, 9.83], [10.742, 7.072, 1.624], [2.341, 7.324, 9.694]], "Sn": [[3.058, 7.872, 7.838], [9.037, 0.493, 10.051], [6.038, 7.489, 6.33], [1.498, 7.473, 2.959], [8.516, 4.162, 6.927], [9.526, 0.753, 6.62], [9.424, 5.444, 2.023], [3.392, 8.935, 0.078], [9.354, 8.51, 0.81], [10.134, 3.44, 9.546], [3.648, 5.492, 4.374], [6.306, 9.39, 9.524], [6.308, 6.548, 0.699], [5.999, 1.424, 7.586], [8.986, 8.123, 4.572], [6.859, 4.962, 3.737], [3.701, 9.329, 4.492], [5.627, 4.963, 8.376], [0.873, 0.599, 0.94], [8.502, 7.16, 8.415], [5.671, 0.126, 2.146], [2.417, 0.46, 7.302], [1.637, 3.9, 2.353]]}}, "structure_relaxed_by_dft": {"cubic_cell_side_angstrom": 10.834, "positions_angstrom": {"Ga": [[4.858, 2.909, 1.978], [7.837, 2.602, 0.989], [0.806, 10.662, 4.611], [6.834, 2.0, 4.78], [10.665, 3.236, 4.605], [0.207, 6.384, 5.948]], "In": [[2.125, 4.251, 7.44], [3.103, 2.034, 9.967], [3.623, 5.314, 10.693], [3.547, 2.238, 4.582], [9.119, 0.32, 3.184], [0.597, 6.259, 10.363]], "O": [[6.17, 1.804, 1.078], [8.173, 6.867, 1.22], [10.481, 4.564, 5.949], [8.331, 2.553, 10.03], [1.887, 9.431, 7.584], [9.522, 1.813, 4.76], [6.627, 3.349, 7.785], [3.757, 4.306, 8.784], [7.089, 0.64, 3.506], [1.677, 2.421, 1.007], [1.943, 5.438, 1.043], [0.69, 0.783, 6.204], [7.94, 9.708, 10.764], [8.529, 6.099, 3.805], [3.43, 7.365, 3.782], [3.335, 4.065, 5.781], [7.063, 8.289, 4.886], [9.453, 10.524, 8.27], [4.329, 8.626, 6.226], [7.147, 5.906, 7.239], [1.668, 5.543, 3.741], [3.025, 0.273, 5.329], [10.802, 1.574, 10.077], [10.804, 7.323, 4.368], [7.535, 1.035, 6.323], [4.675, 6.589, 7.655], [2.087, 8.753, 1.536], [10.492, 3.997, 2.892], [4.426, 7.175, 0.462], [1.872, 6.42, 6.792], [6.805, 0.431, 9.089], [9.004, 1.191, 1.296], [4.107, 1.29, 2.717], [9.595, 2.607, 7.622], [4.177, 0.951, 8.323], [5.881, 3.184, 3.573], [5.509, 5.826, 5.085], [9.857, 7.584, 9.814], [7.859, 4.136, 1.996], [8.969, 9.073, 2.721], [7.121, 8.622, 7.687], [10.502, 10.015, 0.221], [10.108, 4.72, 0.284], [9.756, 10.023, 5.092], [5.081, 9.413, 3.161], [1.935, 2.205, 8.175], [2.55, 0.05, 10.708], [5.628, 5.7, 2.355], [9.087, 5.111, 8.585], [5.916, 4.987, 10.315], [5.224, 1.796, 5.766], [1.736, 9.14, 4.23], [1.518, 2.674, 4.084], [9.502, 7.265, 6.606], [3.585, 3.972, 2.995], [0.912, 4.572, 9.072], [4.045, 3.331, 0.393], [5.246, 9.846, 0.478], [4.319, 8.995, 9.061], [7.714, 3.735, 5.174], [0.41, 0.35, 2.865], [6.9, 7.421, 9.813], [10.727, 7.066, 1.621], [2.342, 7.294, 9.677]], "Sn": [[3.048, 7.854, 7.819], [9.013, 0.491, 10.032], [6.028, 7.482, 6.322], [1.496, 7.464, 2.95], [8.509, 4.158, 6.925], [9.51, 0.729, 6.613], [9.41, 5.441, 2.031], [3.392, 8.922, 0.071], [9.341, 8.498, 0.809], [10.126, 3.433, 9.532], [3.635, 5.485, 4.375], [6.295, 9.374, 9.511], [6.3, 6.525, 0.699], [5.994, 1.422, 7.583], [8.968, 8.123, 4.569], [6.846, 4.958, 3.743], [3.698, 9.315, 4.475], [5.62, 4.956, 8.363], [0.875, 0.596, 0.916], [8.496, 7.158, 8.398], [5.666, 0.129, 2.137], [2.406, 0.455, 7.305], [1.631, 3.889, 2.354]]}}, "run_times": ["melt and quench on the learned potential PET-MAD-S 1.6 (with VASP's single points, to correct its pressure), 6 runs (99 to 102 atoms): 2,520 to 3,753 s each on 16 vCPUs (AMD EPYC, Intel Xeon).", "r²SCAN+rVV10 relaxation in VASP, 6 runs (99 to 102 atoms): 628 to 6,785 s each on 16 vCPUs (AMD EPYC, Intel Xeon).", "r²SCAN response to a field in VASP, 4 runs (99 to 102 atoms): 1,432 to 3,401 s each on 16 vCPUs (AMD EPYC, Intel Xeon).", "r²SCAN+rVV10 force constants in VASP, 4 runs (99 to 102 atoms): 1,232 to 1,704 s each on 16 vCPUs (Intel Xeon).", "r²SCAN+rVV10 elastic constants in VASP, 6 runs (99 to 102 atoms): 2,107 to 3,283 s each on 16 vCPUs (AMD EPYC, Intel Xeon).", "HSE06 levels in VASP, 4 runs (99 to 102 atoms): 211 to 454 s each on 16 vCPUs (AMD EPYC, Intel Xeon).", "r²SCAN optical spectrum in VASP, 4 runs (99 to 102 atoms): 1,180 to 2,696 s each on 16 vCPUs (AMD EPYC, Intel Xeon)."]}